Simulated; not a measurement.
{"film": "Ir", "face": "Ir(111)", "precursor": "IrH(CO)4", "co_reactants": ["O2", "H2"], "about": "A calculated cycle of thermal atomic layer deposition (ALD), in growth on one face of the film itself, so it says nothing of nucleation on another material. Its values are calculated, and use a measurement only where they say so. The precursor and the process may never have been tried, and volatility wasn't calculated. * marks an adsorbed species, (g) a gas and (s) a solid. Formulas show which atoms are joined, and no multiple bonds.", "caveat": "In rev-vdW-DF2's tests of this slab with Cl, CO and an adatom, a finer k-mesh than the energies' moved an energy of adsorption by up to 0.02 eV (1.0%), a wider cell (where the site was the same) by 0.05 eV (2.3%), and more held layers by 0.06 eV (2.9%), where the percentages are of those energies' mean size.", "series": ["Thermal ALD on Ir(111) with O2 and then H2, in which the metal's precursor changes", "Thermal ALD on Ir(111) from IrH(CO)4, in which the co-reactant changes", "Thermal ALD from IrH(CO)4 and O2 and then H2, in which the film or its face changes"], "conditions": "IrH(CO)4 at 10 Pa for 2 s, then O2 at 100 Pa for 10 s, then H2 at 100 Pa for 10 s, each followed by 5 s in vacuum.", "method": {"slab": "The slab was cut from the crystal at rev-vdW-DF2's lattice (a = 3.859 Å), and is 11.1 Å thick, with its lowest 67% of atoms held.", "dft": "Plane-wave PAW DFT in our DFT code. Each adsorbed fragment and each step was calculated alone on a slab about 11 to 14 Å wide. Learned potentials proposed poses and paths, and rev-vdW-DF2 gave the structures and the adsorbates' harmonic vibrations. r²SCAN+rVV10, optB88-vdW and RPBE are single points on those. optB88-vdW is close kin to rev-vdW-DF2, so their agreement shows little. RPBE has no dispersion, and can leave a molecule unbound on those structures, which acts as a false barrier to its landing, so its kinetics means little for bulky precursors.", "network": "The steps were listed by rule: the loss of each ligand, the scissions of small fragments, chosen transfers of H and of ligands, and the ways to volatile products. A step outside that list may be faster. A metal complex or silane that any of our cycles doses is taken only in the pose in which it lands, even where a step makes it on the face. Some have a form that is lower by 0.2 to about 2 eV, so such a step can be far too slow. No step here joins C* to C2*, which can matter. ", "rates": "Harmonic transition-state theory, on the adsorbates' own modes less a saddle's lowest, with those under 50 cm⁻¹ raised to that, and ideal gases with their full entropy. There's no tunnelling, and equivalent paths count once. Diffusion and a molecule's landing in its adsorbed state are assumed to have no barrier. An atom joins or leaves a solid, with no barrier, as a bare adatom. On a flat face a lone one usually lies well above the solid, so the last ligand may leave more easily at a real step or island. A metal atom can also do so with one of the face's O, as at a kink, and in a further run with one halogen. Either can give etching, which may or may not be real. Where DFT's layers of a compound film's own elements, or of Al or Zn, gather into islands, atoms also pass straight between those and the solids, which can speed etching as well as growth, though a step's values are a lone adatom's. Other atoms first have to leave theirs.", "simulation": "Our own mean-field rate equations, with 15 sites a nm² and nothing fitted to measurements, ran from the clean face for up to 100 cycles. Residues can go on building up for thousands, so even a growth that isn't marked as still changing may later fall, or stop. By-products never return, one with a metal, Si or B but no C or H leaves no faster than its vapour pressure in that functional allows (where it isn't also a reactant, and the calculated solids and 100 Pa of O2 can make it up; RPBE's is often many powers of ten above the others', and can give false etching), and the face keeps its structure. In a cycle, residues stay on top and block the face, and a solid that their chemical potentials favour is only noted. The precursor was also run by itself, on the steps that all its cycles on this face share, and once more with its metal's carbides, nitrides, oxides and phosphides free to grow and one atomic layer of the film within reach. Any carbon of its own can also become graphite, with no barrier, in a third such run, and in no other. In those three its own O, and its N except on a nitride, are crowded as its other fragments are. No other solid has a surface of its own, so the model can miss the growth of an oxide that ends a real window. The cycles ended sooner only where they repeated exactly, or were very slow to integrate. Any others are marked as still changing if their deposit varied by over 5% plus 0.005 atoms a nm² in the last 30, unless they swing. A swing's mean can depend on the time steps. Bare foreign adatoms that are under 1e-20 a site name no solid, unless the face also holds islands of them, or bare carbon chains.", "crowding": "A fragment's binding weakens as in DFT's layers of it, or of one with the same two or more atoms other than H, and steeply beyond the densest, which a small cell can make too sharp for a large ligand. Any other, and NH3, is raised by the layer's spreading pressure times its van der Waals footprint, and if it's volatile by at most its binding. Any attraction in DFT's layers is left out, unless single atoms gather into islands. A gas with a calculated vapour pressure counts as volatile above 1e-4 Pa, a sharp switch that can itself start or stop the growth. Only this cycle's own layers lend their curves, so another cycle on this face may crowd the same fragment differently. A molecule that may lie on top of the layer takes almost no room, so one that evaporates slowly can pile up past a layer. A metal complex's saddle is raised as its reactants are, and any other by the mean of its two sides. There are no hydrogen bonds between unlike species, so NH3 and H2O are hindered too much. In 5678 of our rev-vdW-DF2 calculations of a fragment or a saddle in a layer of another, made after this rule was chosen, the mean rise was 0.52 eV, and 0.80 eV by this rule, whose mean error was 0.50 eV (77% of the rises' mean size). 40% of those layers were of O, CO, Cl or F, and 75% on pure metals. A full layer can jam, since a step's products need their whole size in it, which can give a false lack of growth. Growth can be very sensitive to those sizes: making one residue 7% smaller cut one cycle's a hundredfold, and giving fragments that differ only in H their own sizes, in place of one, moved some onsets by over 200 K, in several functionals alike. The model also assumes that H crowds only H, that bare metal atoms crowd only each other, that a co-reactant's own O, N, halogen, Si, B, Al or Zn species crowd only each other (but for O beside a halide or oxide precursor), and that all the rest crowd each other. In DFT's layers those groups do crowd each other. The assumption stands in for a real layer's defects and for reactions on top of it, so the groups' amounts can add up to more than a real face holds. One further run has a single group."}, "checks_against_measurements": ["This model missed our pass mark against published processes (70% of each outcome right, and temperatures within 50 K, better than guessing their median and 75% in order). So did an earlier version, whose cases guided its changes. It ran at its own doses, on flat faces, and is fitted to no case, but wasn't built blind to any. Growth counted, self-limited or not, at any temperature that the paper tried, unless one foreign solid stayed favoured. The figures are rev-vdW-DF2's. Its new cases are too few for a pass. Of 6 processes that grew the metal, it grew it in 3, but all of those are just old cases with one more dose. In 6 that grew an oxide or a nitride, it grew no metal, but nothing else either. For 7 precursors, its temperatures of decomposition were a mean 219 K from the published ones (42% of the absolute temperature; +162 K with its sign), or 120 K (23%; +40 K) if their carbon can become graphite, against 85 K for guessing their median. Many of the published ones are only upper bounds, and one is disputed. On the old cases, which are no test of the changes, it grew the metal in 19 of the 24 that did (RPBE in 4, and rev-vdW-DF2 in 2 if every adsorbate crowds every other), and wrongly in 3 of the 11 that didn't. It was off by 78 K (16%; +58 K) in 18 lowest reported temperatures of growth, against 47 K for guessing, and by 267 K (50%; +255 K) in 8 of decomposition, or 126 K (24%; +37 K) with graphite, against 86 K. Temperatures outside 50 to 650 °C count as those ends, and without graphite 9 of the 15 precursors didn't decompose below 650 °C. Most of the processes that grew the metal burn the ligands of Ru, Rh or Ir, and none confirms the model's growth from a chloride, or of a silicide or an aluminide.", "Against the tabulated enthalpies of 26 whole reactions of 12 precursors (halides, carbonyls and RuO₄), for each molecule of precursor, the mean absolute error was 1.57 eV (47% of the mean size) in rev-vdW-DF2, 1.59 (47%) in r²SCAN+rVV10, 1.94 (57%) in optB88-vdW and 1.76 (52%) in RPBE. Every one was too far uphill in every method, so the methods' spread doesn't show this error. VASP repeated three of them in all but RPBE, and was a further 0.05 to 0.36 eV uphill (2% to 13% of the error). In rev-vdW-DF2, 93 differences between them of over 0.3 eV (5.1 on average) were 15% off, and 95% had the right sign. So rev-vdW-DF2 missed our pass mark (0.5 eV and 15%). For 3 that burn two precursors' ligands, the mean absolute error was 5.53 eV (8.9% of the mean size) in rev-vdW-DF2, 4.46 (7.1%) in r²SCAN+rVV10, 5.67 (9.1%) in optB88-vdW and 4.88 (7.8%) in RPBE. So rev-vdW-DF2 missed our pass mark (the same).", "Against 15 barriers of small molecules on Ru, Rh, Ir and NiAl, derived from measurements (three are those of functionals that match molecular beams, one of them RPBE), the mean absolute error was 0.41 eV (46% of the mean size) in rev-vdW-DF2, 0.50 (55%) in r²SCAN+rVV10, 0.35 (39%) in optB88-vdW and 0.16 (18%) in RPBE. On average rev-vdW-DF2 put the 7 from the gas 0.56 eV (77%) too low, the 5 splittings on the surface 0.29 eV (31%) too low and the 3 recombinations 0.28 eV (22%) too high. In rev-vdW-DF2, 29 differences between them of over 0.2 eV (0.87 on average) were 58% off, and 86% had the right sign. So rev-vdW-DF2 missed our pass mark (0.2 eV and 25%, with differences under 50% off and 85% right in sign). RPBE met it. Trends between faces are barely tested. No measured case had a halogen, a precursor or a large ligand, or was on Mo or a silicide.", "Against 9 binding energies of H, O and small molecules on Ru, Rh and Ir, derived from measurements, the mean absolute error was 0.33 eV (29% of the mean size) in rev-vdW-DF2, 0.49 (43%) in r²SCAN+rVV10, 0.33 (29%) in optB88-vdW and 0.29 (25%) in RPBE. In rev-vdW-DF2, all of them were too strong. RPBE's error is mostly that of NH₃ and two alkanes, which it binds too weakly or not at all. In rev-vdW-DF2, 7 differences between them of over 0.2 eV (0.61 on average) were 25% off, and 100% had the right sign. So rev-vdW-DF2 missed our pass mark (0.2 eV and 25%, with differences under 50% off and 85% right in sign). Trends between faces are barely tested. No measured case had a halogen, a precursor or a large ligand, or was on Mo or a compound."], "this_network": {"fragments": 49, "steps": {"with a saddle": 88, "with no saddle on their lowest proposed path": 2, "with an estimated top": 3, "dropped, since a fragment of theirs falls apart by itself": 1, "left out for want of a value": 1}, "layers": 10, "left_out": ["CH3CH* + O* → CH3C* + OH*"]}, "how_steps_are_given": "Each functional's list is the reaction energy and the barrier (electronic, in eV), and log10 of the rate constant per second at 200, 300 and 400 °C. All are for the bare face, and count from reactants that lie apart, so crowding changes them. A rate is the constant times each reactant's coverage, and a landing's is for one site at its dose's pressure. The bonds and the prefactor are rev-vdW-DF2's, and the prefactor goes with the electronic barrier at 300 °C. The lists of fastest steps rank only scissions, chosen transfers and desorption, and not additions or most other reverse steps, which may be faster.", "cycle": {"simulation": "rev-vdW-DF2's at 75 °C", "outcome": "self-limited growth", "its last cycle's balance for each Ir atom, to two figures, without traces but with side reactions, which an endless supply of gas can make huge": "IrH(CO)4(g) + 1.6 H2(g) + 2.4 O2(g) → Ir(s) + 2.6 CO2(g) + 1.4 CO(g) + 2.1 H2O(g)", "route": "One closed route along that cycle's net flows, for one unit of Ir. Others run beside it, so its net reaction needn't be the balance. On balance this route takes up no H2.", "net": {"reaction": "IrH(CO)4(g) + 9/4 O2(g) → Ir(s) + 4 CO2(g) + 1/2 H2O(g)", "electronic energy, and free energy at 200, 300 and 400 °C with each gas at 1 bar, in eV": {"rev-vdW-DF2": [-11.4, -11.6, -11.67, -11.75], "r²SCAN+rVV10": [-11.37, -11.57, -11.64, -11.72], "optB88-vdW": [-11.28, -11.48, -11.55, -11.63], "RPBE": [-10.82, -11.02, -11.1, -11.18]}, "agreement": "The functionals agree on the sign at 300 °C, where they differ by up to 0.57 eV, or 5% of its mean size.", "by_other_methods": {"about": "Enthalpy at 298 K, partly from measurement. The gases and the solid's free atoms are in each method, in Gaussians, with rev-vdW-DF2's vibrations. The atoms condense by their elements' measured enthalpies of sublimation (CRC Handbook, 2000), and a compound forms from its elements in rev-vdW-DF2. It has no spin–orbit coupling, whose lowering of a heavy atom would put deposition further downhill. No rate or simulation uses it. Against the tabulated enthalpies of 12 reductions of gaseous halides and oxides by H₂, the mean absolute error was 0.46 eV (20% of the mean size) in ωB97M-V, 0.55 (23%) in ωB97M(2) and 0.35 (15%) in CCSD(T). So ωB97M-V missed our pass mark (0.5 eV and 15%). On the 26 reactions by which the slabs' methods were checked, the mean absolute error was 0.72 eV (21% of the mean size) in ωB97M-V, 0.85 (25%) in ωB97M(2) and 0.32 (9.4%) in CCSD(T). On the 3 that burn ligands, the mean absolute error was 1.68 eV (2.7% of the mean size) in ωB97M-V, 1.68 (2.7%) in ωB97M(2) and 0.32 (2.1%) in CCSD(T) (on the 1 that gave a value). No scored case had Rh or Ir.", "enthalpy_at_25_°C_eV": {"CCSD(T)": -11.14, "ωB97M-V": -11.28, "ωB97M(2)": -10.56}}}, "doses": [{"dose": "IrH(CO)4", "sum": "IrH(CO)4(g) → Ir(CO)3* + 1/2 H2(g) + CO*", "steps": [{"step": "IrH(CO)4(g) → IrH(CO)2* + 2 CO*", "note": "No minimum was found for IrH(CO)4*, whose pieces stand for it.", "rev-vdW-DF2": [-4.91, 0.0, 3.7, 3.6, 3.6], "r²SCAN+rVV10": [-5.63, 0.0, 3.7, 3.6, 3.6], "optB88-vdW": [-4.89, 0.0, 3.7, 3.6, 3.6], "RPBE": [-3.58, 0.0, 3.7, 3.6, 3.6]}, {"step": "IrH(CO)2* + CO* → IrH(CO)3*", "rev-vdW-DF2": [0.48, 0.5, 7.1, 8.0, 8.7], "r²SCAN+rVV10": [0.54, 0.56, 6.4, 7.5, 8.2], "optB88-vdW": [0.51, 0.51, 7.0, 8.0, 8.6], "RPBE": [0.57, 0.57, 6.4, 7.4, 8.2], "bonds_at_the_saddle": "Ir–C 2.43 Å", "log10_prefactor": 12.4}, {"step": "IrH(CO)3* → Ir(CO)3* + H*", "rev-vdW-DF2": [-0.15, 0.12, 12.3, 12.5, 12.7], "r²SCAN+rVV10": [-0.14, 0.14, 12.1, 12.3, 12.5], "optB88-vdW": [-0.17, 0.12, 12.3, 12.5, 12.6], "RPBE": [-0.15, 0.12, 12.3, 12.5, 12.7], "bonds_at_the_saddle": "Ir–H 2.63 Å", "log10_prefactor": 13.6}, {"step": "2 H* → H2*", "times": "1/2", "rev-vdW-DF2": [0.96, 1.01, 4.0, 6.0, 7.3], "r²SCAN+rVV10": [1.18, 1.19, 2.2, 4.4, 6.0], "optB88-vdW": [0.88, 0.95, 4.7, 6.5, 7.8], "RPBE": [0.77, 0.93, 4.9, 6.7, 7.9], "bonds_at_the_saddle": "H–H 0.76 Å", "log10_prefactor": 14.9}, {"step": "H2* → H2(g)", "times": "1/2", "rev-vdW-DF2": [0.05, 0.05, 11.1, 11.0, 11.0], "r²SCAN+rVV10": [0.06, 0.06, 11.0, 10.9, 10.9], "optB88-vdW": [0.06, 0.06, 11.0, 10.9, 10.9], "RPBE": [-0.02, 0.0, 11.8, 11.6, 11.5], "log10_prefactor": 11.4}]}, {"dose": "O2", "sum": "Ir(CO)3* + 9/4 O2(g) + CO* → Ir(s) + 4 CO2(g) + 1/2 O*", "steps": [{"step": "Ir(CO)3* → Ir(CO)2* + CO*", "rev-vdW-DF2": [-0.28, 0.08, 12.1, 12.2, 12.3], "r²SCAN+rVV10": [-0.33, 0.08, 12.0, 12.2, 12.3], "optB88-vdW": [-0.31, 0.05, 12.4, 12.5, 12.6], "RPBE": [-0.39, 0.05, 12.4, 12.5, 12.6], "bonds_at_the_saddle": "Ir–C 2.45 Å", "log10_prefactor": 12.9}, {"step": "Ir(CO)2* → Ir(CO)* + CO*", "rev-vdW-DF2": [-0.04, 0.29, 9.3, 9.8, 10.2], "r²SCAN+rVV10": [-0.11, 0.22, 10.0, 10.4, 10.7], "optB88-vdW": [-0.03, 0.3, 9.2, 9.7, 10.1], "RPBE": [0.04, 0.43, 7.8, 8.6, 9.2], "bonds_at_the_saddle": "Ir–C 2.98 Å", "log10_prefactor": 12.4}, {"step": "Ir(CO)* → Ir* + CO*", "rev-vdW-DF2": [0.11, 0.48, 7.4, 8.2, 8.8], "r²SCAN+rVV10": [0.08, 0.45, 7.6, 8.4, 9.0], "optB88-vdW": [0.12, 0.52, 6.9, 7.9, 8.5], "RPBE": [0.26, 0.73, 4.7, 6.0, 7.0], "bonds_at_the_saddle": "Ir–C 2.27 Å", "log10_prefactor": 12.4}, {"step": "O2(g) → O2*", "times": "9/4", "rev-vdW-DF2": [-1.59, 0.0, 5.2, 5.1, 5.1], "r²SCAN+rVV10": [-1.55, 0.0, 5.2, 5.1, 5.1], "optB88-vdW": [-1.61, 0.0, 5.2, 5.1, 5.1], "RPBE": [-0.87, 0.0, 5.2, 5.1, 5.1]}, {"step": "O2* → 2 O*", "times": "9/4", "rev-vdW-DF2": [-2.37, 0.13, 11.9, 12.1, 12.3], "r²SCAN+rVV10": [-2.57, 0.22, 10.9, 11.3, 11.6], "optB88-vdW": [-2.37, 0.1, 12.2, 12.4, 12.5], "RPBE": [-2.16, 0.13, 11.8, 12.1, 12.2], "bonds_at_the_saddle": "O–O 1.68 Å", "log10_prefactor": 13.2}, {"step": "CO* + O* → CO2*", "times": "4", "rev-vdW-DF2": [0.8, 1.28, -0.9, 1.5, 3.2], "r²SCAN+rVV10": [0.99, 1.42, -2.3, 0.4, 2.2], "optB88-vdW": [0.75, 1.3, -1.0, 1.4, 3.0], "RPBE": [0.36, 1.35, -1.5, 1.0, 2.7], "bonds_at_the_saddle": "O–C 1.76 Å", "log10_prefactor": 12.8}, {"step": "CO2* → CO2(g)", "times": "4", "rev-vdW-DF2": [0.17, 0.17, 12.3, 12.5, 12.6], "r²SCAN+rVV10": [0.26, 0.26, 11.4, 11.7, 11.9], "optB88-vdW": [0.22, 0.22, 11.8, 12.0, 12.2], "RPBE": [-0.1, 0.0, 13.0, 13.1, 13.1], "log10_prefactor": 14.0}, {"step": "Ir* → Ir(s)", "reaction_energy_eV": {"rev-vdW-DF2": -1.83, "r²SCAN+rVV10": -1.93, "optB88-vdW": -1.73, "RPBE": -1.72}}]}, {"dose": "H2", "sum": "1/2 H2(g) + 1/2 O* → 1/2 H2O(g)", "steps": [{"step": "H2(g) → H2*", "times": "1/2", "rev-vdW-DF2": [-0.05, 0.0, 5.8, 5.7, 5.7], "r²SCAN+rVV10": [-0.06, 0.0, 5.8, 5.7, 5.7], "optB88-vdW": [-0.06, 0.0, 5.8, 5.7, 5.7], "RPBE": [0.02, 0.02, 5.8, 5.7, 5.7]}, {"step": "H2* → 2 H*", "times": "1/2", "rev-vdW-DF2": [-0.96, 0.06, 10.7, 10.8, 10.9], "r²SCAN+rVV10": [-1.18, 0.0, 11.3, 11.3, 11.3], "optB88-vdW": [-0.88, 0.07, 10.6, 10.7, 10.8], "RPBE": [-0.77, 0.16, 9.6, 9.9, 10.1], "bonds_at_the_saddle": "H–H 0.76 Å", "log10_prefactor": 11.3}, {"step": "H* + O* → OH*", "times": "1/2", "rev-vdW-DF2": [0.26, 1.18, 1.0, 3.1, 4.6], "r²SCAN+rVV10": [0.29, 1.33, -0.6, 1.8, 3.5], "optB88-vdW": [0.25, 1.21, 0.7, 2.9, 4.4], "RPBE": [0.2, 1.17, 1.1, 3.2, 4.7], "bonds_at_the_saddle": "O–H 1.43 Å", "log10_prefactor": 13.5}, {"step": "OH* + H* → H2O*", "times": "1/2", "rev-vdW-DF2": [-0.23, 0.56, 7.7, 8.6, 9.3], "r²SCAN+rVV10": [-0.18, 0.68, 6.4, 7.5, 8.4], "optB88-vdW": [-0.23, 0.57, 7.5, 8.5, 9.2], "RPBE": [-0.38, 0.49, 8.4, 9.3, 9.8], "bonds_at_the_saddle": "O–H 1.48 Å", "log10_prefactor": 13.6}, {"step": "H2O* → H2O(g)", "times": "1/2", "rev-vdW-DF2": [0.53, 0.53, 10.0, 10.8, 11.3], "r²SCAN+rVV10": [0.7, 0.7, 8.2, 9.3, 10.1], "optB88-vdW": [0.52, 0.52, 10.1, 10.9, 11.4], "RPBE": [0.08, 0.08, 13.0, 13.1, 13.1], "log10_prefactor": 15.5}]}]}, "competing_reactions": {"fastest_steps_of_each_reactant_and_ligand": {"O2*": [{"step": "O2* → 2 O*", "values": "as above"}, {"step": "O2* → O2(g)", "rev-vdW-DF2": [1.59, 1.59, 0.3, 3.2, 5.1], "r²SCAN+rVV10": [1.55, 1.55, 0.8, 3.6, 5.5], "optB88-vdW": [1.61, 1.61, 0.2, 3.0, 5.0], "RPBE": [0.87, 0.87, 8.0, 9.5, 10.5], "log10_prefactor": 17.2}], "H2*": [{"step": "H2* → H2(g)", "values": "as above"}, {"step": "H2* → 2 H*", "values": "as above"}], "CO*": [{"step": "CO* → CO(g)", "rev-vdW-DF2": [2.18, 2.18, -6.5, -2.7, 0.0], "r²SCAN+rVV10": [2.43, 2.43, -9.2, -4.8, -1.8], "optB88-vdW": [2.13, 2.13, -6.0, -2.3, 0.4], "RPBE": [1.8, 1.8, -2.5, 0.7, 2.9], "log10_prefactor": 16.5}, {"step": "CO* → C* + O*", "rev-vdW-DF2": [1.25, 3.12, -20.5, -14.8, -10.8], "r²SCAN+rVV10": [1.18, 3.24, -21.8, -15.9, -11.8], "optB88-vdW": [1.36, 3.23, -21.7, -15.8, -11.7], "RPBE": [1.66, 3.49, -24.5, -18.1, -13.6], "bonds_at_the_saddle": "C–O 1.82 Å", "log10_prefactor": 12.6}]}, "the_precursor_alone": {"about": "One dose and purge of the precursor on the clean face at 400 °C, in rev-vdW-DF2's simulation.", "gases_given_off_less_taken_up_per_nm2": {"CO(g)": 460000, "IrH(CO)4(g)": -120000, "H2(g)": 58000}, "left_on_each_nm2": {}, "one_of_its_routes": "IrH(CO)4(g) → Ir(s) + 4 CO(g) + 1/2 H2(g)", "steps": [{"step": "IrH(CO)4(g) → IrH(CO)2* + 2 CO*", "values": "as above"}, {"step": "IrH(CO)2* → Ir(CO)2* + H*", "rev-vdW-DF2": [0.05, 0.18, 10.9, 11.2, 11.4], "r²SCAN+rVV10": [0.06, 0.18, 10.9, 11.1, 11.4], "optB88-vdW": [0.02, 0.2, 10.7, 11.0, 11.2], "RPBE": [0.03, 0.31, 9.5, 10.0, 10.4], "bonds_at_the_saddle": "Ir–H 2.36 Å", "log10_prefactor": 12.8}, {"step": "Ir(CO)2* → Ir(CO)* + CO*", "values": "as above"}, {"step": "Ir(CO)* → Ir* + CO*", "values": "as above"}, {"step": "CO* → CO(g)", "times": "4", "values": "as above"}, {"step": "2 H* → H2*", "times": "1/2", "values": "as above"}, {"step": "H2* → H2(g)", "times": "1/2", "values": "as above"}, {"step": "Ir* → Ir(s)", "values": "as above"}]}, "by_thermodynamics": {"about": "Each reactant's most favourable overall reaction by itself or with the film, whatever its rate, among the calculated solids and this network's gases, by rev-vdW-DF2's free energy at 300 °C.", "IrH(CO)4": {"reaction": "IrH(CO)4(g) → Ir(s) + 7/4 C(s) + 2 CO2(g) + 1/4 CH4(g)", "electronic energy, and free energy at 200, 300 and 400 °C with each gas at 1 bar, in eV": {"rev-vdW-DF2": [-2.73, -2.99, -3.06, -3.13], "r²SCAN+rVV10": [-2.81, -3.07, -3.14, -3.21], "optB88-vdW": [-2.6, -2.86, -2.94, -3.01], "RPBE": [-2.0, -2.26, -2.33, -2.4]}, "agreement": "The functionals agree on the sign at 300 °C, where they differ by up to 0.81 eV, or 28% of its mean size."}, "O2": {"reaction": "Ir(s) + O2(g) → IrO2(s)", "electronic energy, and free energy at 200, 300 and 400 °C with each gas at 1 bar, in eV": {"rev-vdW-DF2": [-2.81, -1.81, -1.61, -1.41], "r²SCAN+rVV10": [-2.98, -1.98, -1.78, -1.58], "optB88-vdW": [-3.06, -2.06, -1.87, -1.67], "RPBE": [-1.8, -0.8, -0.61, -0.41]}, "agreement": "The functionals agree on the sign at 300 °C, where they differ by up to 1.26 eV, or 86% of its mean size."}, "H2": "none"}, "decomposition_in_the_gas": {"method": "Single points in Gaussian bases in our DFT code, on PBE0-D3(BJ) structures, for the single steps that a search with the learned potential OrbMol-v2 found likeliest. Saddles have transition-state theory's rates, and bonds that break without one a ceiling, from rejoining at every collision. The rates are for 10 Pa of the vapour in 100 Pa of N2, and are forward ones alone, so less is lost where the products rejoin. Surfaces, chains and routes of several steps aren't counted, and can be far faster. Against 5 measured rates of silanes' and aluminium alkyls' eliminations at high pressure, the rates were off by a mean factor of 18.1 in ωB97M-V, 19.8 in PBE0-D3(BJ) and 86.0 in r²SCAN-D4. As free-energy barriers, in ωB97M-V, 8 differences between them of over 0.2 eV (0.68 on average) were 29% off, and 100% had the right sign. So ωB97M-V missed our pass mark (tenfold, with differences under 50% off and 85% right in sign). No transition metal's rate was checked, nor the slowing at low pressure. These rates aren't in the simulation.", "IrH(CO)4": {"fastest_at_400_°C": "IrH(CO)4 → IrH(CO)3 + CO", "log10 of a ceiling on the calculated channels' forward rate per second at 200, 300 and 400 °C": {"ωB97M-V": [4.3, 5.4, 6.0], "PBE0-D3(BJ)": [3.1, 4.5, 5.4], "r²SCAN-D4": [2.6, 4.2, 5.2], "ωB97M(2)": [3.8, 5.0, 5.8], "CCSD(T)": [4.7, 5.6, 6.1]}}, "O2": {"fastest_at_400_°C": "O2 → 2 O", "log10 of a ceiling on the calculated channels' forward rate per second at 200, 300 and 400 °C": {"ωB97M-V": [-48.3, -38.7, -32.0], "PBE0-D3(BJ)": [-49.1, -39.4, -32.5], "r²SCAN-D4": [-51.4, -41.2, -34.1], "ωB97M(2)": [-47.9, -38.4, -31.7], "CCSD(T)": [-45.8, -36.6, -30.2]}}, "H2": {"fastest_at_400_°C": "H2 → 2 H", "log10 of a ceiling on the calculated channels' forward rate per second at 200, 300 and 400 °C": {"ωB97M-V": [-39.8, -31.6, -25.8], "PBE0-D3(BJ)": [-38.0, -30.1, -24.5], "r²SCAN-D4": [-39.4, -31.3, -25.6], "ωB97M(2)": [-39.8, -31.6, -25.8], "CCSD(T)": [-40.2, -31.9, -26.1]}}}}, "simulated_growth": {"about": "Simulated every 25 °C. Growth is the metal's atoms a nm² in the last cycle, and counts from 0.15. It's unlimited, as in chemical vapour deposition, if it's over 30 or if a dose of the precursor by itself still deposits over a quarter as much after 200 to 1,900 s of it, on the shared steps, which lack any traps or routes that this cycle's add. That deposit may then still be changing, by tenfold or more. What one reactant deposits otherwise is named at about that share, and etching is a net loss of the metal. Such rates assume an endless supply of gas. Self-limited growth needn't be saturated, since the cycle may clear the residues that stop a reactant by itself. A window is where growth is self-limited, the metal's share of the deposit is within 9 at.% of the film's, the precursor doesn't go on depositing with its residues, and no foreign solid is named. One is named only if it's favoured at the end of every dose (in unlimited growth, of the precursor's), among the elements and the incomplete set of compounds, nearly all binary, that were calculated. The face also has to hold over one atom a nm² of each of its foreign elements, even if only in whole ligands, so a solid may be favoured within a window too. Of several, the one that gains most for each of its atoms is named, though another may be more stable. All four functionals put every checked deposition from a halide, a carbonyl or RuO4 too far uphill, by about half of its enthalpy's mean size, so a lack of growth, or etching, may be false even where they agree.", "doubt": "The precursor's carbon has no sink in the model's main runs, so any that stays shuts the face, and limits the growth by assumption. A lack of deposition by the precursor alone, or a window's upper end, is therefore no sign that it's stable. In the other limit, if its carbon can also become graphite with no barrier, which may be too easy, the precursor alone first goes on depositing at 75 °C in rev-vdW-DF2. Only bare C atoms and chains become graphite, so any other fragments can jam the face, and delay that by over 100 K. IrO2 or IrO3 leaves as fast as its vapour pressure in the model allows at 325 to 650 °C in rev-vdW-DF2; 500 to 650 °C in r²SCAN+rVV10; 325 to 650 °C in optB88-vdW. That rate is an upper bound, and the pressure can be several powers of ten off, so any etching, onset or end of growth there is unsure. Up to 400 °C the film is etched as IrO3 in only some functionals (50 to 175 °C in RPBE), so that may be their error. At 50 °C that gas's vapour pressure is about 1e-21 Pa in rev-vdW-DF2, 1e-30 Pa in r²SCAN+rVV10, 1e-22 Pa in optB88-vdW and 1e2 Pa in RPBE.", "rev-vdW-DF2": {"outcomes": {"50 to 75 °C": "self-limited growth", "100 to 650 °C": "unlimited growth"}, "°C": [100, 150, 200, 250, 300, 350, 400], "Ir in a cycle": [5.8, 89, 1800, 20000, 120000, 120000, 120000], "Ir from the precursor alone, with no sink for its carbon": [3.6, 88, 1800, 20000, 120000, 120000, 120000], "Ir from the precursor alone, if its residues can form solids, and its carbon graphite, with no barrier": [3.6, 88, 1800, 20000, 120000, 120000, 120000], "C left in broken ligands by its first dose": [0, 0, 0, 0, 0, 0, 0]}, "r²SCAN+rVV10": {"outcomes": {"50 to 75 °C": "self-limited growth", "100 to 650 °C": "unlimited growth"}, "°C": [100, 150, 200, 250, 300, 350, 400], "Ir in a cycle": [4.0, 16, 310, 4200, 34000, 120000, 120000], "Ir from the precursor alone, with no sink for its carbon": [1.9, 15, 310, 4200, 34000, 120000, 120000], "Ir from the precursor alone, if its residues can form solids, and its carbon graphite, with no barrier": [1.9, 15, 310, 4200, 34000, 120000, 120000], "C left in broken ligands by its first dose": [0, 0, 0, 0, 0, 0, 0]}, "optB88-vdW": {"outcomes": {"50 °C": "self-limited growth", "75 to 650 °C": "unlimited growth"}, "°C": [100, 150, 200, 250, 300, 350, 400], "Ir in a cycle": [7.8, 170, 3100, 32000, 130000, 120000, 120000], "Ir from the precursor alone, with no sink for its carbon": [6.0, 160, 3100, 32000, 130000, 120000, 120000], "Ir from the precursor alone, if its residues can form solids, and its carbon graphite, with no barrier": [6.0, 160, 3100, 32000, 130000, 120000, 120000], "C left in broken ligands by its first dose": [0, 0, 0, 0, 0, 0, 0]}, "RPBE": {"outcomes": {"50 to 175 °C": "etching", "200 to 475 °C": "unlimited growth", "500 to 650 °C": "etching"}, "°C": [100, 150, 200, 250, 300, 350, 400], "Ir in a cycle": [-32, -160, 760, 18000, 110000, 95000, 67000], "Ir from the precursor alone, with no sink for its carbon": [3.5, 110, 2100, 23000, 120000, 120000, 120000], "Ir from the precursor alone, if its residues can form solids, and its carbon graphite, with no barrier": [3.5, 110, 2100, 23000, 120000, 120000, 120000], "C left in broken ligands by its first dose": [0, 0, 0, 0, 0, 0, 0]}, "rev-vdW-DF2, if every adsorbate crowds every other": {"50 to 75 °C": "self-limited growth", "100 to 650 °C": "unlimited growth"}}, "one_simulated_cycle": {"about": "Cycle 3 of rev-vdW-DF2's simulation at 75 °C, on each nm². Only the largest amounts are given.", "doses": [{"dose": "IrH(CO)4", "gases_given_off_less_taken_up": {"CO(g)": 5.5, "IrH(CO)4(g)": -4.1, "H2(g)": 2.1, "CO2(g)": 1.4}, "left_after_its_purge": {"CO*": 2.3, "Ir(CO)3*": 2.3, "O*": 1.1, "H*": 0.7, "Ir(CO)2*": 0.06}}, {"dose": "O2", "gases_given_off_less_taken_up": {"O2(g)": -9.6, "CO2(g)": 9.4, "H2O(g)": 0.35}, "left_after_its_purge": {"O*": 11}}, {"dose": "H2", "gases_given_off_less_taken_up": {"H2(g)": -8.6, "H2O(g)": 8.1}, "left_after_its_purge": {"O*": 2.5, "H*": 0.86}}]}, "simulated_window_up_to_400_°C": {"rev-vdW-DF2": "50 to 75 °C", "r²SCAN+rVV10": "50 to 75 °C", "optB88-vdW": "50 °C", "RPBE": "none", "agreement": "The functionals disagree on whether there is one.", "rev-vdW-DF2, if every adsorbate crowds every other": "50 to 75 °C", "rev-vdW-DF2, if the steps whose tops weren't found have no barrier": "50 to 75 °C", "what the precursor's own deposition leaves of each window if its carbon can also become graphite with no barrier": {"rev-vdW-DF2": "50 to 75 °C", "r²SCAN+rVV10": "50 to 75 °C", "optB88-vdW": "50 °C"}, "solids_within_a_cycle": "At 75 °C rev-vdW-DF2 favours solid IrO2 after O2, by 0.43 eV an atom. The model keeps such atoms on top, for another dose to remove, so a real film may be less pure, or that solid."}}